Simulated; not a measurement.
{"formula": "Pb", "space_group": "Fm-3m", "property": "sound speeds, the Debye temperature, and rough estimates of the thermal conductivity", "method": {"name": "Christoffel's equation for sound, starting from the crystal as relaxed in PBE+D3", "program": "dft", "run_in": "PBE+D3", "by_quantity": ["Debye temperature, longitudinal speed of sound, transverse speed of sound: PBE+D3, from the elastic constants"], "in_general": "The elastic constants, from strained cells in the ground state's own method, give the speeds and the Debye temperature. Cahill's model gives the conductivity of a glass, and Slack's formula a rough one for the crystal, with no scattering calculated and the anharmonicity guessed from Poisson's ratio. In our test on 51 measured crystals, with r²SCAN's elastic constants, Slack's was typically off by a factor of 2.6, either way. The ground state's own program gives the stresses. Our own scripts fit the elastic constants to them, and apply the published formulas."}, "structure": {"cell": {"a": 4.96}, "sites": [["Pb", "4a", 0, 0, 0]], "relaxed_in": "PBE+D3", "starting_structure": "a measured one from the Crystallography Open Database"}, "values": {"longitudinal_sound_speed_of_a_polycrystal_in_km/s": 2.35, "shear_sound_speed_of_a_polycrystal_in_km/s": 1.07, "Debye_mean_of_the_sound_speeds_in_km/s": 1.18, "highest_sound_speed_in_any_direction_in_km/s": 2.53, "lowest_sound_speed_in_any_direction_in_km/s": 0.76, "acoustic_impedance_of_a_polycrystal_in_MRayl": 26.5, "Debye_temperature_from_the_elastic_constants_in_K": 113, "least_lattice_thermal_conductivity_at_300_K_by_Cahill's_model_in_W/(m_K)": 0.25, "lattice_thermal_conductivity_at_300_K_by_Slack's_formula_in_W/(m_K)": null}, "notes_on_the_results": {"notes": ["Sound, from the elastic constants by the DFT code's PBE+D3: in a polycrystal 2.35 km/s lengthwise and 1.07 in shear, from a bulk modulus of 45.2 GPa, a shear modulus of 12.9 GPa and a density of 11.28 g/cm³. Its acoustic impedance is 26.5 MRayl.", "The three waves' speeds in km/s are 2.19, 1.34 and 1.34 along a. Over all directions they range from 0.76 to 2.53.", "Debye temperature: 113 K, from a mean speed of 1.18 km/s, which is over the single crystal's directions and weights the slowest waves most.", "Cahill's model gives 0.25 W/(m K) at 300 K for the conductivity that its lattice would have as a glass, which is roughly the least that it could have.", "In PBE+D3 it is a metal, whose electrons carry and scatter heat, so Slack's estimate is left out."]}, "run_times": {"this_calculation": ["PBE+D3 relaxation in a fixed cell for the elastic constants, 2 runs (1 atom, 23×23×23 k-mesh, 1 step): 6 to 7 s each on 4 vCPUs (AMD EPYC)."]}}